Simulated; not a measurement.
{"formula": "Sn2P2S6", "space_group": "Pc", "property": "a U for most anions' p and metals' d shells, and the gap", "method": {"name": "ACBN0, starting from the crystal as relaxed in r²SCAN", "program": "Octopus 16.4; Quantum ESPRESSO 7.5", "run_in": "PBEsol+U by ACBN0", "as_run": ["Octopus calculated a U, less its J, for each shell below, from its own orbitals and occupations by ACBN0, self-consistently in PBEsol, without spin or spin–orbit coupling and with no atom moved."], "by_quantity": ["band gap: PBEsol with ACBN0's U's"], "in_general": "ACBN0 gives most anions' p shells and most metals' filled or filling d shells a U, from their Hartree–Fock energy, self-consistently in PBEsol without spin–orbit coupling. Its orbitals aren't orthogonalised, which can change gaps by 1 eV. A magnet starts from its ground state's order, and its orbitals' states aren't searched. On 67 crystals, four magnetic, our tests missed measured gaps by 0.5 eV on average, and by up to 2.4. Octopus calculates the U's and the bands, and Quantum ESPRESSO checks the gap with the same U's. Our own scripts read the gaps from them."}, "notes": ["Octopus calculated a U, less its J, for each shell below, from its own orbitals and occupations by ACBN0, self-consistently in PBEsol, without spin or spin–orbit coupling and with no atom moved.", "The band edges were sought on the k-mesh, and at the ground state's own edges and nearest valleys."], "structure": {"cell": {"a": 6.601, "b": 7.577, "c": 11.885, "beta": 123.88}, "sites": [["Sn", "2a", 0, 0.1042, 0], ["Sn", "2a", 0.4599, 0.3623, 0.5175], ["P", "2a", 0.08, 0.3628, 0.6414], ["P", "2a", 0.3289, 0.1435, 0.7708], ["S", "2a", 0.101, 0.0527, 0.2494], ["S", "2a", 0.3121, 0.4507, 0.1524], ["S", "2a", 0.4889, 0.0681, 0.6723], ["S", "2a", 0.5569, 0.2309, 0.9612], ["S", "2a", 0.8575, 0.2513, 0.4562], ["S", "2a", 0.905, 0.4525, 0.726]], "relaxed_in": "r²SCAN", "starting_structure": "a measured one from the Crystallography Open Database"}, "values": {"band_gap_by_ACBN0_in_eV": 2.41, "mean_U_of_the_most_electronegative_anion's_p_shell_by_ACBN0_in_eV": 3.5}, "notes_on_the_results": {"notes": ["Hubbard U: Sn1 4d 17.17, Sn2 4d 17.17, P1 3p 0.86, P2 3p 0.90, S1 3p 3.54, S2 3p 3.55, S3 3p 3.53, S4 3p 3.49, S5 3p 3.57 and S6 3p 3.50 eV. No other shell gets one. A state counts towards a U by its share on that shell, so the U is smaller, often by half, where the shell's band mixes with another.", "Band gap: those U's give 2.41 eV (Quantum ESPRESSO, which checks it, gives 2.41 eV). It is indirect, and the least direct one is 2.50 eV. In plain PBEsol, on the same structure, the gap is 2.02 eV."]}, "run_times": {"this_calculation": ["Octopus, PBEsol ACBN0 self-consistent DFT+U ground state with a second run without U (20 atoms, 2×2×2 k-mesh, 40×46×58 real-space grid): 40 min on 16 vCPUs (Intel Xeon)."]}}